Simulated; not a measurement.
{"material": "amorphous Zn₇₆Ge₁₅Si₉ oxide", "family": "amorphous oxide semiconductors", "design": {"base": "Zn", "second": "Si", "second_percent": 9, "third": "Ge", "third_percent": 15, "fourth": null, "fourth_percent": 0}, "nominal_atomic_percent": {"Ge": 6.7, "O": 55.36, "Si": 4.02, "Zn": 33.93}, "method": "One cell of this glass, which learned potentials quenched from the melt and DFT then relaxed. One cell's values scatter about the glass's. Springs kept the hot anions from pairing. So fast a quench leaves more disorder than a real glass has, and the composition may really crystallise or unmix. VASP then calculated the cells in r²SCAN+rVV10 at one k-point, without spin. A cell counts as relaxed if no force is over 0.15 eV/Å. A learned potential proposes how the ions follow a strain or a field, and directions in which it slides are pinned. That can leave one cell's modulus a fifth too high. The moduli are Voigt's averages, an upper bound. Neighbours are counted within 1.32 times the cation's usual distance to its three nearest anions, and their means are over the cations. The mean bond length averages each kind of bond's median. The formation energy is from the elements' crystals and molecules, whose runs had their own cutoff and k-meshes, with no correction. The electrons' responses are plain r²SCAN's. ε∞ is from our DFT code, by perturbation theory on a 3×3×3 mesh, with the cells as VASP had relaxed them. The ions' part of κ is VASP's, with Born charges from a finite field at one k-point. The spectrum is VASP's, of independent electrons on a 3×3×3 mesh, with the empty bands raised by HSE06's shift. Tauc's line is fitted where α is 30,000 to 200,000 per cm, and no gap is given where it ends well below the cells' lowest transitions. The index is at 633 nm, from our DFT code's ε∞, with that spectrum's dispersion.", "check_against_measurements": {"summary": "Against measurements on dense films and bulk glasses of oxides and oxynitrides, this method's mean error, and its root-mean-square error in a change, were: density 1% low and 5% (45 cases); Young's modulus 18% low and 21% (29 cases); index 1% high and 3% (34 cases); dielectric constant κ 3% low and 37% (76 cases); Tauc gap 13% low and 23% (31 cases, and 1 with no value). Over amorphous materials of all sorts, they were 1% high and 2% for 50 bond lengths, and 1% high and 13% for 53 coordination numbers. No formation energy or thermal conductivity was compared. Those cases had ε∞ from VASP's finite field at one k-point, so the index and κ with our DFT code's ε∞ haven't been compared with measurements.", "properties": {"density": {"bar": "met", "least_change_taken_as_resolved": "12%"}, "Young's modulus": {"bar": "missed, with an error in a change of 21% (23% among films), against a bar of 11% and 64% for predicting no change", "least_change_taken_as_resolved": "26%"}, "refractive index": {"bar": "missed, with an error in a change of 4.1% among films, against a bar of 3.5% and 19% for predicting no change", "least_change_taken_as_resolved": "7%"}, "dielectric constant κ": {"bar": "missed, with an error in a change of 37% (45% among films), against a bar of 15% and 90% for predicting no change", "least_change_taken_as_resolved": "57%"}, "mean bond length": {"bar": "missed, with an error in a change of 2.7% among films, against a bar of 2% and 22% for predicting no change", "least_change_taken_as_resolved": "4%"}, "mean coordination number": {"bar": "missed, with an error in a change of 13% (15% among films), against a bar of 10% and 69% for predicting no change", "least_change_taken_as_resolved": "17%"}}}, "atoms_in_the_cell": {"Ge": 7, "O": 56, "Si": 4, "Zn": 34}, "density_g_per_cm3": 5.031, "youngs_modulus_gpa": 83.215, "mean_coordination": 4.133, "mean_bond_length_angstrom": 1.912, "formation_energy_ev_per_atom": -1.782, "static_dielectric_constant": 11.5, "refractive_index": 1.945, "bulk_modulus_gpa": 92.477, "shear_modulus_gpa": 30.82, "electronic_dielectric_constant": 3.638, "hse06_gap_between_levels_at_gamma_ev": 2.808, "failures": [], "structure_from_the_learned_potential": {"cubic_cell_side_angstrom": 10.753, "positions_angstrom": {"Ge": [[4.429, 3.921, 0.638], [1.306, 7.536, 3.597], [4.249, 7.417, 9.651], [6.057, 10.698, 5.145], [10.024, 6.064, 8.629], [8.176, 9.908, 7.271], [10.443, 3.143, 3.088]], "O": [[2.32, 8.215, 1.058], [9.728, 4.359, 4.128], [2.603, 7.006, 9.234], [4.0, 2.233, 0.859], [6.52, 4.3, 4.663], [8.629, 2.881, 9.897], [2.706, 6.155, 6.097], [2.009, 0.539, 2.234], [9.767, 5.834, 6.923], [5.652, 4.145, 10.141], [0.525, 7.392, 5.14], [1.226, 2.178, 10.358], [2.562, 6.169, 3.207], [0.162, 6.72, 2.322], [0.473, 1.018, 8.099], [8.592, 0.225, 1.047], [7.49, 5.279, 1.571], [5.389, 6.542, 5.66], [3.095, 1.209, 8.525], [5.168, 1.266, 4.415], [1.491, 0.462, 5.14], [9.894, 1.516, 3.456], [0.156, 7.585, 8.502], [7.037, 8.426, 10.645], [3.331, 4.336, 7.891], [7.077, 0.354, 6.538], [7.885, 6.681, 4.915], [4.558, 9.098, 9.198], [9.164, 2.65, 6.859], [8.724, 10.567, 8.782], [2.073, 9.263, 6.944], [2.828, 4.658, 0.34], [7.174, 10.091, 3.932], [1.495, 3.08, 3.219], [4.697, 4.405, 2.319], [4.844, 9.562, 5.781], [4.691, 6.902, 0.502], [4.631, 10.219, 1.393], [6.843, 2.131, 2.146], [6.147, 0.92, 9.912], [8.559, 7.742, 2.357], [0.161, 9.039, 3.007], [5.61, 2.836, 7.352], [8.532, 6.007, 9.562], [1.765, 10.286, 9.897], [1.251, 3.796, 6.266], [10.055, 3.874, 1.558], [3.497, 3.721, 5.224], [10.197, 8.503, 0.381], [7.032, 5.113, 7.069], [9.547, 9.45, 6.261], [2.83, 8.532, 3.878], [5.371, 6.697, 8.489], [5.555, 7.522, 3.003], [7.308, 8.394, 7.438], [0.302, 4.83, 9.34]], "Si": [[1.616, 1.062, 9.244], [10.069, 8.117, 1.93], [2.679, 4.586, 6.414], [6.764, 5.66, 5.563]], "Zn": [[7.454, 3.148, 7.123], [5.146, 1.173, 2.141], [4.155, 8.56, 2.214], [7.669, 4.484, 10.534], [2.634, 10.149, 0.927], [8.166, 0.717, 2.82], [6.59, 7.048, 1.309], [7.23, 8.155, 3.745], [7.561, 1.622, 0.239], [4.939, 1.753, 8.803], [0.569, 0.161, 3.37], [2.198, 5.033, 9.28], [2.787, 6.377, 1.224], [5.452, 8.04, 6.903], [7.233, 7.311, 9.063], [0.45, 10.413, 6.668], [3.044, 4.305, 3.368], [9.392, 1.663, 8.476], [9.187, 5.562, 2.569], [3.139, 9.958, 8.321], [1.482, 7.402, 6.946], [1.807, 2.294, 5.181], [6.616, 3.967, 2.748], [10.432, 3.391, 10.501], [2.933, 9.88, 5.264], [5.269, 2.923, 5.422], [1.121, 8.29, 10.109], [8.67, 9.586, 10.546], [5.299, 4.715, 8.159], [5.791, 9.943, 10.57], [4.067, 6.895, 4.353], [10.072, 4.131, 6.066], [2.104, 2.19, 1.374], [9.466, 7.446, 5.806]]}}, "structure_relaxed_by_dft": {"cubic_cell_side_angstrom": 10.727, "positions_angstrom": {"Ge": [[4.424, 3.905, 0.636], [1.302, 7.52, 3.572], [4.233, 7.403, 9.63], [6.025, 10.681, 5.138], [9.988, 6.067, 8.611], [8.153, 9.889, 7.238], [10.399, 3.136, 3.085]], "O": [[2.321, 8.202, 1.068], [9.692, 4.361, 4.122], [2.583, 6.995, 9.211], [3.999, 2.212, 0.849], [6.531, 4.264, 4.663], [8.603, 2.884, 9.841], [2.702, 6.143, 6.083], [2.052, 0.542, 2.262], [9.74, 5.821, 6.903], [5.64, 4.13, 10.103], [0.522, 7.38, 5.121], [1.221, 2.18, 10.332], [2.547, 6.143, 3.195], [0.142, 6.701, 2.308], [0.48, 1.017, 8.069], [8.62, 0.236, 1.049], [7.471, 5.265, 1.569], [5.377, 6.488, 5.649], [3.099, 1.219, 8.497], [5.117, 1.263, 4.393], [1.484, 0.46, 5.133], [9.868, 1.506, 3.475], [0.135, 7.597, 8.468], [7.019, 8.408, 10.619], [3.324, 4.316, 7.876], [7.037, 0.369, 6.536], [7.876, 6.652, 4.892], [4.547, 9.09, 9.202], [9.139, 2.596, 6.797], [8.718, 10.528, 8.754], [2.079, 9.236, 6.929], [2.814, 4.631, 0.346], [7.15, 10.072, 3.93], [1.48, 3.07, 3.21], [4.69, 4.387, 2.322], [4.82, 9.537, 5.778], [4.686, 6.851, 0.494], [4.634, 10.193, 1.406], [6.836, 2.117, 2.143], [6.158, 0.925, 9.885], [8.517, 7.748, 2.346], [0.163, 9.022, 2.986], [5.595, 2.828, 7.333], [8.505, 6.009, 9.557], [1.77, 10.268, 9.874], [1.235, 3.785, 6.264], [10.005, 3.851, 1.55], [3.48, 3.708, 5.207], [10.171, 8.473, 0.361], [7.043, 5.097, 7.071], [9.516, 9.44, 6.211], [2.834, 8.504, 3.871], [5.348, 6.687, 8.456], [5.538, 7.491, 3.008], [7.292, 8.365, 7.391], [0.296, 4.836, 9.324]], "Si": [[1.618, 1.065, 9.216], [10.034, 8.103, 1.914], [2.666, 4.571, 6.401], [6.768, 5.629, 5.558]], "Zn": [[7.442, 3.121, 7.129], [5.115, 1.175, 2.173], [4.15, 8.558, 2.248], [7.646, 4.477, 10.505], [2.64, 10.136, 0.92], [8.154, 0.708, 2.822], [6.573, 7.031, 1.307], [7.205, 8.139, 3.751], [7.56, 1.631, 0.246], [4.931, 1.774, 8.81], [0.573, 0.156, 3.351], [2.189, 5.014, 9.261], [2.806, 6.363, 1.226], [5.43, 8.006, 6.871], [7.207, 7.303, 9.031], [0.448, 10.373, 6.653], [3.025, 4.283, 3.353], [9.383, 1.656, 8.446], [9.15, 5.565, 2.579], [3.171, 9.951, 8.27], [1.47, 7.384, 6.932], [1.794, 2.285, 5.168], [6.615, 3.951, 2.75], [10.403, 3.39, 10.471], [2.918, 9.865, 5.239], [5.252, 2.921, 5.411], [1.124, 8.284, 10.071], [8.652, 9.569, 10.514], [5.289, 4.711, 8.121], [5.792, 9.935, 10.561], [4.053, 6.848, 4.349], [10.031, 4.118, 6.06], [2.096, 2.19, 1.373], [9.444, 7.435, 5.788]]}}, "run_times": ["r²SCAN response to a field in our DFT code, 4 runs (101 to 103 atoms): 24 to 29 s each on one H100."]}